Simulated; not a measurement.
{"step": "ScCp3* → ScCp2* + (Cp)*", "covered_by": "CH3*, 14 in the cell, or 6.9 a nm²", "abbreviations": {"Cp": "cyclopentadienyl, C5H5"}, "face": "Al₃Sc(111)", "about": "Part of a network of reactions for the thermal atomic layer deposition of Al3Sc on itself. The slab was cut from the crystal at rev-vdW-DF2's lattice (a = 4.094 Å), and is 7.3 Å thick, with its lowest 50% of atoms held and Al and Sc outermost. In rev-vdW-DF2 it had the lowest surface energy of 9 endings of 5 low-index faces that aren't polar, each in its smallest cell, at chemical potentials midway between those of the film's equilibria with its two neighbouring solids. In rev-vdW-DF2's tests of this slab with Cl, CO and an adatom, a finer k-mesh than the energies' moved an energy of adsorption by up to 0.03 eV (2.3%), a wider cell (where the site was the same) by 0.04 eV (2.8%), and more held layers by 0.11 eV (7.6%), where the percentages are of those energies' mean size.", "method": "Plane-wave PAW DFT in our DFT code. rev-vdW-DF2 made the structures and vibrations, from starts that learned potentials proposed, and r²SCAN+rVV10, optB88-vdW and RPBE are single points on those structures. optB88-vdW is close kin to rev-vdW-DF2, so their agreement shows little. RPBE has no dispersion, so it binds large fragments too weakly, to the slab and to each other. A star marks what is adsorbed. Energies are electronic, with no zero-point energy unless they say so. PET-MAD ran with D3 dispersion. The slab is Al84Sc28, with its lowest 56 atoms held, in a cell of 2.03 nm² by 27.5 Å, with a dipole correction. Its k-mesh is 2×2 shifted for structures and 2×2 shifted for energies, which are extrapolated from a Gaussian smearing of 0.2 eV. Each energy had a search for lower electronic states. rev-vdW-DF2's also tested for a magnet, and the other methods have spin only where it found one. In a bond or a structure the slab's atoms are marked (s) and the layer's (l), and z is from the slab's highest atom under the layer alone. Atoms count as bonded within 1.22 times the sum of their covalent radii plus 0.1 Å, and hollows of different stacking aren't told apart. Wavenumbers are with the slab held still, so by the reduced mass the stretch of a bond to one of its atoms is too low, by up to about half where that atom is much the lighter. The layer is held still too, so the stretch of a heavy atom's bond to one of its light atoms can be several times too low. The layer's copies are spectators, and whatever the equation names is added to them. Every structure has that same count, which stay whole on the slab but are arranged anew, and its energy is taken against the layer alone, as its own search arranged it, which needn't be the lowest way. What is added can squeeze the spectators into the rest of a small cell, which can cost more than on a wide face at this coverage. Only a metal atom that is added, bare or in a complex, may bond to spectators, and not if one of its ligands is their like. Any other bond to one counts as another species, and so as another step. Whether such a layer would form, or last at a process's temperature, isn't tested here. Each reactant and product is at its lowest found, in a cell of its own with the whole layer. But ScCp3* was sought by landing the free molecule, so a lower form may lie behind a barrier. A path may pass through such a form, and the values still count from the given one.", "the_layer_alone_in_rev-vdW-DF2": {"copies_by_their_bonds": {"C to 1 Al and 1 Sc": 14}}, "search": "The learned potential PET-MAD began 32 scans, tried tops in 112 further arrangements of the spectators, and refined the lowest. DFT tried 3 of its lowest paths, and a lower one may exist. Moves between sites, of the spectators too, are taken to be faster than the step.", "known_errors": ["Against 15 barriers of small molecules on Ru, Rh, Ir and NiAl, derived from measurements (three are those of functionals that match molecular beams, one of them RPBE), the mean absolute error was 0.41 eV (46% of the mean size) in rev-vdW-DF2, 0.50 (55%) in r²SCAN+rVV10, 0.35 (39%) in optB88-vdW and 0.16 (18%) in RPBE. On average rev-vdW-DF2 put the 7 from the gas 0.56 eV (77%) too low, the 5 splittings on the surface 0.29 eV (31%) too low and the 3 recombinations 0.28 eV (22%) too high. In rev-vdW-DF2, 29 differences between them of over 0.2 eV (0.87 on average) were 58% off, and 86% had the right sign. So rev-vdW-DF2 missed our pass mark (0.2 eV and 25%, with differences under 50% off and 85% right in sign). RPBE met it. Trends between faces are barely tested. No measured case had a halogen, a precursor or a large ligand, or was on Mo or a silicide.", "In all 26 whole reactions that were checked against tabulated enthalpies (of metal halides, carbonyls and RuO₄), all four methods put the way from the gaseous precursor to the film too far uphill, by a mean 1.6 to 1.9 eV a molecule (47% to 57% of the mean size). Their spread doesn't show this error, and how it's shared among the steps is unknown.", "That check is of clean faces. Among spectators only two values were checked, water's binding among O on Ru and CO's barrier to burning among O on Rh (with 0.44 of a layer, against the measured 0.5), and the mean absolute error was 0.18 eV (20% of the mean size) in rev-vdW-DF2, 0.33 (37%) in r²SCAN+rVV10, 0.18 (21%) in optB88-vdW and 0.27 (30%) in RPBE. These are too few for a pass.", "A lower arrangement may exist. A fragment that is no step's reactant has seldom had such a start.", "Of 161 random states and tops on covered faces, a search twice as long from another seed found one lower by over 0.1 eV for 29 (18%), by 1.12 eV at most, and only a higher one for 25. It found one for 1 of the 2 that had none.", "In 14 random cases with no spin in the narrower cells, VASP's r²SCAN+rVV10 gave the saddles' heights over their two ends within 0.008 eV of this program's on average (1.0% of their mean size), and 0.04 eV at worst."], "outcome": "On the lowest proposed path DFT couldn't converge this step's saddle, so the barrier is only an estimate, which may be too high or too low. The top is no stationary point: DFT relaxed it with its reacting coordinates held where PET-MAD's path was highest, and with springs on any other bond within the adsorbate that was about to part. ", "in_rev-vdW-DF2": {"apart": {"ScCp3*": "it lies clear of the slab"}, "at_the_top": {"bonds_to_the_slab_Å": {"C12–Sc(s)": [2.5], "C14–Sc(s)": [2.53], "C16–Sc(s)": [2.55], "C18–Sc(s)": [2.53], "C20–Sc(s)": [2.5]}, "own_bonds_Å": {"Sc1–C2": 2.47, "Sc1–C4": 2.46, "C2–C4": 1.42, "Sc1–C6": 2.46, "C4–C6": 1.42, "Sc1–C8": 2.5, "C6–C8": 1.42, "Sc1–C10": 2.5, "C2–C10": 1.42, "C8–C10": 1.42, "C12–C14": 1.42, "C14–C16": 1.42, "C16–C18": 1.42, "C12–C20": 1.43, "C18–C20": 1.42, "Sc1–C22": 2.46, "Sc1–C24": 2.47, "C22–C24": 1.42, "Sc1–C26": 2.5, "C24–C26": 1.42, "Sc1–C28": 2.49, "C26–C28": 1.42, "Sc1–C30": 2.46, "C22–C30": 1.42, "C28–C30": 1.42}, "bader_charge_e": -0.14, "bader_charges_e": {"Sc1": 1.65, "C2": -0.16, "C4": -0.13, "C6": -0.16, "C8": -0.15, "C10": -0.15, "C12": -0.2, "C14": -0.15, "C16": -0.14, "C18": -0.15, "C20": -0.24, "C22": -0.13, "C24": -0.16, "C26": -0.14, "C28": -0.15, "C30": -0.17}, "work_function_eV": {"the_layer_alone": 3.52, "with_it": 3.1}, "moment_of_the_cell_μB": 0.18, "wavenumbers_cm-1": "34 35 49 57 68 74 79 100 103 111 128 168 199 232 238 246 259 282 295 334 376 594 597 600 601 602 604 721 735 750 766 773 777 781 784 795 819 828 829 832 832 833 834 852 875 878 879 884 1001 1006 1008 1010 1012 1013 1050 1053 1053 1057 1059 1068 1110 1126 1128 1248 1249 1251 1343 1355 1357 1358 1363 1364 1415 1419 1426 1428 1429 1432 3102 3121 3122 3123 3123 3127 3130 3136 3143 3143 3148 3150 3156 3156 3161", "to_the_nearest_spectators_Å": ["Sc1–C(l) 2.80", "H11–H(l) 2.03", "H13–H(l) 2.08", "H19–H(l) 2.28"], "structure_Å": "Sc1 0.00 0.00 5.07; C2 2.27 -0.13 6.04; H3 2.86 0.78 6.12; C4 1.37 -0.63 7.01; H5 1.16 -0.17 7.97; C6 0.80 -1.83 6.50; H7 0.07 -2.45 7.01; C8 1.37 -2.08 5.23; H9 1.15 -2.93 4.59; C10 2.27 -1.03 4.94; H11 2.89 -0.95 4.05; C12 0.49 2.33 2.89; H13 -0.56 2.10 2.72; C14 1.03 3.63 3.07; H15 0.47 4.56 3.10; C16 2.44 3.50 3.21; H17 3.14 4.32 3.37; C18 2.77 2.13 3.13; H19 3.77 1.70 3.21; C20 1.57 1.39 2.93; H21 1.50 0.33 2.71; C22 -1.55 0.27 6.96; H23 -1.38 -0.32 7.86; C24 -1.00 1.56 6.70; H25 -0.35 2.12 7.37; C26 -1.47 1.99 5.44; H27 -1.24 2.94 4.96; C28 -2.29 0.96 4.91; H29 -2.82 0.99 3.96; C30 -2.33 -0.10 5.84; H31 -2.88 -1.04 5.73; Sc(s) 1.86 2.74 0.85; C(l) -0.86 -1.07 2.63; H(l) 3.55 -0.71 2.14; H(l) -2.14 3.36 2.24; H(l) 5.27 3.21 2.41"}}, "notes": ["On the clean face's lowest proposed path DFT found no saddle, as it only falls towards the products, so there is no top to compare.", "ScCp3* is bound differently on the clean face (C to 1 Sc (×5)), so the two faces' values are of unlike states.", "In RPBE the reactant lies above the free molecule at this structure, so barriers and rates from that state mean little there."], "doubts": ["The barrier to getting through the layer from the gas has no estimate here, and may be what limits this step."], "notes_on_the_results": {"doubts": ["The top, with the layer, moves an atom of the slab by about 0.96 Å, so it doesn't simply lie on the face as that was cut."]}, "run_times": ["a search for a fragment's layers with the learned potential PET-MAD (224 atoms): 5,656 s on 16 vCPUs (AMD EPYC).", "anneals by molecular dynamics, and relaxations with a learned potential, and not DFT (168 atoms): 98 s on one shared H100.", "relaxations with a learned potential, and not DFT (168 atoms): 2 s on one shared H100.", "rev-vdW-DF2 relaxation of a slab in our DFT code, 5 runs (168 atoms): 112 to 156 s each on 16 vCPUs (AMD EPYC, Intel Xeon).", "rev-vdW-DF2 single point on a slab in our DFT code, with a search for lower electronic states, 4 runs (168 to 199 atoms): 73 to 429 s each on 16 vCPUs (AMD EPYC, Intel Xeon).", "a search for a fragment's poses with the learned potential PET-MAD (143 atoms): 1,975 s on 16 vCPUs (AMD EPYC).", "a search for a step's saddles with the learned potential PET-MAD, 2 runs (143 to 199 atoms): 3,047 to 4,681 s each on 16 vCPUs (AMD EPYC, Intel Xeon).", "a search for a fragment's poses among spectators with the learned potential PET-MAD (199 atoms): 1,178 s on 16 vCPUs (Intel Xeon).", "rev-vdW-DF2 search for a saddle and its ends in our DFT code, with the learned potential PET-MAD choosing the steps (199 atoms): 15,796 s on 16 vCPUs (Intel Xeon).", "r²SCAN+rVV10 single point on a slab in our DFT code, with a search for lower electronic states, 2 runs (168 to 199 atoms): 270 to 320 s each on 16 vCPUs (AMD EPYC, Intel Xeon).", "optB88-vdW single point on a slab in our DFT code, with a search for lower electronic states, 2 runs (168 to 199 atoms): 111 to 236 s each on 16 vCPUs (AMD EPYC, Intel Xeon).", "RPBE single point on a slab in our DFT code, with a search for lower electronic states, 2 runs (168 to 199 atoms): 51 to 174 s each on 16 vCPUs (AMD EPYC).", "rev-vdW-DF2 force constants of an adsorbate by finite differences in our DFT code, 6 runs (199 atoms): 1,475 to 3,204 s each on 16 vCPUs (AMD EPYC, Intel Xeon)."]}